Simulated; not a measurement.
{"material": "amorphous SiO₂/largely crystalline HfO₂ with an oxide layer of Ga", "family": "dipole layers between amorphous silica and largely crystalline hafnia", "design": {"dopant": "Ga", "codopant": null, "share": 50}, "added_cations_1e14_per_cm2": {"Ga": 7.26}, "method": "Learned potentials made this structure. NEP89 quenched the two films, and PET-MAD relaxed them, and then, with every mass set to 25 u, melted the middle of the stack at 5000 K, held it at 3200 K for 4.5 ps, cooled it to 1400 K in 9 ps and then to 100 K, and relaxed it. r²SCAN at 500 eV (PAW, Γ point, dipole correction) then relaxed it for up to 12 steps, towards 0.12 eV/Å. Atoms tagged 0 stayed where the potentials put them, and those tagged 2 moved as one body. The undoped stacks' and crystalline oxides' values were calculated beforehand in the DFT code, with the same PAW files. A threshold shift is the vacuum step of a blank, which is the same stack with a layer of HfO₂, less this stack's.", "check_against_measurements": "This method missed its check: for six elements, differences between mean shifts were 0.32 V off, where 0.25 was allowed and predicting no change gives 0.44. That supports a large change's direction, and not its size. The other quantities are unchecked. No measured shift was compared for Ga.", "limits": "There is no silicon channel, gate metal or fixed charge, and the layer was put at the interface by hand. The potentials have no explicit long-range electrostatics. PET-MAD's energies favour large dipoles more than r²SCAN's do, so it probably exaggerates differences between layers. The slab's free faces can set its gap. The melt's height is fixed by an assumed volume for each oxide, which the added thickness mostly repeats.", "note": "This is one small glass. Its step scatters from glass to glass by 0.6 to 1.2 V, depending on the layer, so only the mean of many is a prediction. A state's shares are as the DFT code divides it among the atoms, and another division would give other shares.", "zero_of_the_shifts": "The blank only adds HfO₂ to HfO₂, which should shift nothing, yet its vacuum step lies 0.26 ± 0.05 V from that of the stack with no layer, for an unknown cause. So the zero of these shifts is unsure by about that much, and those from the blank were mostly more negative than the measured ones.", "threshold_shift_of_all_cells_V": {"mean": 0.137, "standard_error": 0.067, "cells": 128, "mean_from_the_stack_with_no_layer": 0.402}, "r2SCAN": {"vacuum_step_hafnia_less_silica_eV": -0.243, "slab_gap_eV": 2.974, "highest_filled_state_shares": {"Si": 0.0, "O": 0.93, "Hf": 0.07, "Ga": 0.0}, "lowest_empty_state_shares": {"Si": 0.06, "O": 0.59, "Hf": 0.03, "Ga": 0.33}, "threshold_shift_V": -1.236, "largest_force_left_eV_per_angstrom": 0.087, "dopants": {"Ga": {"effective_coordination_number": 3.77, "oxygen_bond_angstrom": 1.84, "share_of_its_oxygens_on_Si": 0.45, "share_of_its_oxygens_on_Hf": 0.41}}, "Si_O_Si_bridges": 42, "oxygens_on_one_Si": 12, "O_O_bonds": 0}, "structure_from_the_learned_potentials": {"cell_angstrom": [10.5, 10.5, 29.0], "elements": "Si O Si O O O O O O Si O O Si O O O Si O O O Si O O O Si O O O O O Si O Si Si Si Si Si Si O O O O O Si Si O O O Si O O Si O Si Si O O Si O Si O O O O Si O O O O O Si O O Hf O O O O O O O O Hf Hf O Hf O O Hf O O O O O O O O O Hf Hf Hf Hf Hf Hf Hf O Hf O O O O O Hf Hf Hf Hf O O O Hf O O O Hf O O O Hf O O O O O Hf Hf O O O O Hf O Hf O O O O Ga O O Ga Ga Ga O O Ga O O Ga Ga O O O O Ga", "tags": "00101001100001000111111100000101000011100011011011010110011001000110111021122122111211212121211222121211122111121121221122221122221212211212122111111111111111111111", "positions_angstrom": [[4.132, 8.754, 6.199], [2.688, 8.373, 5.497], [0.018, 9.78, 12.869], [7.721, 10.191, 6.56], [7.826, 7.05, 10.12], [3.812, 10.216, 6.806], [1.936, 1.716, 6.317], [4.006, 2.983, 10.452], [5.737, 9.756, 10.821], [5.612, 3.394, 6.91], [0.353, 2.418, 8.407], [10.269, 0.332, 6.913], [8.254, 7.881, 8.734], [9.474, 2.724, 10.625], [8.756, 3.938, 8.169], [3.432, 5.638, 8.617], [9.342, 2.672, 9.0], [10.314, 0.451, 11.767], [5.328, 2.322, 15.006], [6.431, 5.388, 15.848], [4.664, 8.447, 10.968], [6.263, 4.688, 10.691], [9.61, 8.803, 16.077], [1.705, 6.592, 10.576], [0.407, 1.832, 6.868], [3.043, 1.366, 8.586], [9.001, 9.326, 8.717], [4.945, 4.82, 6.487], [0.233, 7.231, 5.818], [0.982, 8.588, 12.366], [9.237, 6.753, 6.257], [3.676, 8.012, 9.771], [8.638, 3.799, 6.542], [2.546, 6.866, 9.242], [3.883, 5.871, 7.062], [1.753, 7.31, 6.344], [1.284, 6.967, 12.124], [9.551, 10.378, 15.808], [1.51, 2.381, 10.732], [9.83, 2.774, 6.041], [2.514, 5.866, 6.167], [5.71, 3.415, 8.515], [2.15, 0.28, 13.323], [3.331, 10.46, 12.325], [7.04, 8.724, 6.341], [6.312, 1.959, 10.776], [3.79, 8.905, 12.271], [8.46, 1.379, 8.522], [5.576, 3.297, 10.119], [7.956, 3.307, 14.009], [4.424, 7.41, 7.087], [2.876, 6.566, 14.795], [5.634, 8.903, 5.536], [6.803, 6.184, 11.119], [0.16, 2.073, 11.579], [9.16, 6.843, 7.88], [8.917, 5.226, 5.829], [2.886, 1.827, 10.116], [10.363, 6.25, 12.238], [3.354, 1.25, 7.018], [6.888, 8.104, 7.862], [0.387, 2.635, 13.079], [7.098, 3.296, 6.245], [4.581, 2.198, 6.506], [8.854, 0.055, 7.672], [3.014, 0.36, 10.795], [2.199, 2.085, 15.739], [1.863, 7.658, 7.964], [7.522, 6.02, 12.615], [5.54, 7.15, 11.349], [5.932, 0.652, 11.671], [8.114, 7.74, 5.594], [9.103, 1.558, 23.449], [6.562, 1.598, 18.306], [5.222, 5.219, 19.312], [6.294, 1.555, 23.499], [9.104, 5.06, 23.446], [7.952, 5.076, 19.783], [1.364, 3.306, 21.687], [3.86, 8.556, 23.45], [3.807, 8.586, 17.749], [0.332, 6.591, 17.591], [1.862, 8.242, 17.565], [10.398, 10.304, 23.076], [2.786, 3.388, 17.786], [4.122, 3.379, 19.417], [3.854, 1.562, 23.445], [0.207, 3.437, 17.812], [7.732, 1.557, 21.976], [5.377, 1.84, 19.812], [3.895, 6.805, 21.49], [4.31, 7.282, 14.811], [9.11, 8.558, 23.45], [2.753, 1.607, 19.631], [8.351, 6.469, 17.685], [3.851, 5.06, 23.451], [6.293, 5.056, 23.5], [3.889, 3.313, 21.49], [6.779, 5.065, 18.026], [5.148, 6.806, 23.076], [3.903, 3.287, 15.982], [2.483, 5.058, 21.974], [9.316, 3.311, 19.352], [9.456, 6.854, 19.376], [4.194, 7.106, 19.283], [6.614, 3.307, 21.686], [10.401, 6.807, 23.071], [3.143, 4.991, 15.316], [5.305, 8.798, 19.78], [8.036, 1.59, 19.839], [10.484, 8.669, 18.972], [9.14, 3.305, 21.492], [1.455, 4.988, 18.336], [1.389, 1.691, 17.925], [7.731, 5.057, 21.976], [3.832, 10.221, 19.139], [9.143, 10.305, 21.492], [1.045, 5.057, 23.497], [7.856, 3.3, 17.887], [9.35, 10.308, 19.359], [1.044, 1.556, 23.503], [6.3, 8.558, 23.501], [6.618, 10.306, 21.684], [5.144, 3.307, 23.074], [2.646, 8.462, 19.865], [2.071, 10.316, 17.837], [6.619, 6.808, 21.689], [5.151, 10.305, 23.074], [1.368, 10.307, 21.688], [3.894, 10.303, 21.493], [5.161, 0.309, 17.741], [9.144, 6.808, 21.49], [0.02, 1.481, 19.454], [2.487, 8.558, 21.976], [2.48, 1.557, 21.977], [10.495, 5.109, 19.73], [5.958, 7.238, 17.717], [1.37, 6.808, 21.682], [2.843, 6.403, 17.921], [10.394, 3.305, 23.076], [1.829, 7.503, 15.635], [7.736, 8.557, 21.977], [1.051, 8.555, 23.499], [2.676, 4.865, 19.926], [6.994, 8.117, 14.858], [4.631, 0.901, 12.616], [7.513, 9.556, 14.014], [9.066, 6.12, 14.793], [7.726, 10.256, 18.071], [9.035, 6.98, 13.137], [5.75, 7.2, 15.828], [7.586, 4.967, 14.484], [2.339, 6.46, 13.231], [5.317, 3.322, 17.581], [1.305, 1.608, 14.256], [8.053, 0.405, 15.249], [9.058, 8.89, 13.086], [6.668, 8.802, 18.567], [9.492, 7.006, 16.335], [10.163, 0.752, 16.978], [7.048, 0.511, 12.91], [10.498, 0.073, 14.397], [8.057, 8.43, 19.833], [6.956, 1.894, 14.387]]}, "structure_after_r2SCAN": {"cell_angstrom": [10.5, 10.5, 29.0], "elements": "Si O Si O O O O O O Si O O Si O O O Si O O O Si O O O Si O O O O O Si O Si Si Si Si Si Si O O O O O Si Si O O O Si O O Si O Si Si O O Si O Si O O O O Si O O O O O Si O O Hf O O O O O O O O Hf Hf O Hf O O Hf O O O O O O O O O Hf Hf Hf Hf Hf Hf Hf O Hf O O O O O Hf Hf Hf Hf O O O Hf O O O Hf O O O Hf O O O O O Hf Hf O O O O Hf O Hf O O O O Ga O O Ga Ga Ga O O Ga O O Ga Ga O O O O Ga", "tags": "00101001100001000111111100000101000011100011011011010110011001000110111021122122111211212121211222121211122111121121221122221122221212211212122111111111111111111111", "positions_angstrom": [[4.132, 8.754, 6.199], [2.688, 8.373, 5.497], [-0.091, 9.79, 12.706], [7.721, 10.191, 6.56], [7.808, 7.056, 10.099], [3.812, 10.216, 6.806], [1.936, 1.716, 6.317], [3.972, 2.996, 10.443], [5.695, 9.765, 10.676], [5.612, 3.394, 6.91], [0.353, 2.418, 8.407], [10.269, 0.332, 6.913], [8.254, 7.881, 8.734], [9.438, 2.782, 10.607], [8.756, 3.938, 8.169], [3.432, 5.638, 8.617], [9.342, 2.672, 9.0], [10.314, 0.489, 11.627], [5.266, 2.413, 14.741], [6.354, 5.416, 15.574], [4.645, 8.466, 10.915], [6.19, 4.705, 10.647], [9.416, 8.835, 15.808], [1.629, 6.574, 10.49], [0.407, 1.832, 6.868], [3.043, 1.366, 8.586], [9.001, 9.326, 8.717], [4.945, 4.82, 6.487], [0.233, 7.231, 5.818], [0.917, 8.627, 12.23], [9.237, 6.753, 6.257], [3.647, 8.019, 9.741], [8.638, 3.799, 6.542], [2.546, 6.866, 9.242], [3.883, 5.871, 7.062], [1.753, 7.31, 6.344], [1.161, 6.993, 11.998], [9.42, 10.412, 15.619], [1.485, 2.456, 10.7], [9.83, 2.774, 6.041], [2.514, 5.866, 6.167], [5.71, 3.415, 8.515], [2.191, 0.263, 13.343], [3.316, 10.468, 12.291], [7.04, 8.724, 6.341], [6.295, 1.974, 10.675], [3.792, 8.924, 12.216], [8.46, 1.379, 8.522], [5.53, 3.31, 10.098], [7.936, 3.306, 13.801], [4.424, 7.41, 7.087], [2.779, 6.617, 14.602], [5.634, 8.903, 5.536], [6.752, 6.185, 11.053], [0.131, 2.12, 11.526], [9.16, 6.843, 7.88], [8.917, 5.226, 5.829], [2.845, 1.849, 10.107], [10.216, 6.327, 12.041], [3.354, 1.25, 7.018], [6.888, 8.104, 7.862], [0.328, 2.653, 13.025], [7.098, 3.296, 6.245], [4.581, 2.198, 6.506], [8.854, 0.055, 7.672], [2.916, 0.38, 10.782], [2.134, 2.122, 15.577], [1.863, 7.658, 7.964], [7.459, 5.99, 12.522], [5.517, 7.172, 11.29], [5.908, 0.653, 11.53], [8.114, 7.74, 5.594], [8.976, 1.639, 23.125], [6.445, 1.682, 17.991], [5.113, 5.299, 19.018], [6.166, 1.637, 23.175], [8.976, 5.142, 23.123], [7.834, 5.142, 19.479], [1.236, 3.388, 21.364], [3.732, 8.638, 23.126], [3.73, 8.677, 17.449], [0.248, 6.687, 17.337], [1.774, 8.346, 17.332], [10.271, 10.386, 22.752], [2.705, 3.473, 17.524], [4.028, 3.469, 19.133], [3.727, 1.644, 23.121], [0.115, 3.498, 17.508], [7.604, 1.639, 21.652], [5.255, 1.885, 19.497], [3.768, 6.887, 21.166], [4.218, 7.314, 14.562], [8.982, 8.64, 23.126], [2.641, 1.694, 19.352], [8.256, 6.521, 17.412], [3.724, 5.142, 23.127], [6.166, 5.137, 23.176], [3.761, 3.395, 21.166], [6.68, 5.137, 17.748], [5.021, 6.888, 22.752], [3.823, 3.34, 15.741], [2.355, 5.14, 21.65], [9.213, 3.388, 19.036], [9.359, 6.941, 19.096], [4.106, 7.186, 18.991], [6.487, 3.389, 21.362], [10.273, 6.888, 22.748], [3.038, 5.049, 15.13], [5.216, 8.89, 19.47], [7.92, 1.665, 19.501], [10.378, 8.76, 18.698], [9.013, 3.387, 21.168], [1.357, 5.062, 18.029], [1.312, 1.768, 17.7], [7.603, 5.139, 21.652], [3.759, 10.316, 18.834], [9.016, 10.387, 21.168], [0.917, 5.139, 23.173], [7.762, 3.378, 17.559], [9.24, 10.411, 19.041], [0.916, 1.637, 23.179], [6.173, 8.64, 23.178], [6.49, 10.388, 21.36], [5.016, 3.389, 22.75], [2.542, 8.549, 19.536], [1.982, 10.403, 17.546], [6.492, 6.89, 21.365], [5.024, 10.387, 22.75], [1.24, 10.389, 21.364], [3.766, 10.385, 21.169], [5.028, 0.425, 17.392], [9.016, 6.89, 21.166], [-0.085, 1.573, 19.198], [2.359, 8.64, 21.652], [2.352, 1.639, 21.653], [10.38, 5.177, 19.411], [5.863, 7.29, 17.42], [1.242, 6.89, 21.358], [2.751, 6.493, 17.648], [10.267, 3.387, 22.752], [1.721, 7.576, 15.39], [7.608, 8.639, 21.653], [0.923, 8.637, 23.175], [2.559, 4.937, 19.615], [6.926, 8.076, 14.518], [4.634, 0.902, 12.497], [7.428, 9.591, 13.832], [9.05, 6.094, 14.601], [7.595, 10.328, 17.747], [8.926, 7.033, 13.01], [5.673, 7.218, 15.542], [7.555, 4.959, 14.276], [2.222, 6.451, 13.06], [5.227, 3.405, 17.3], [1.241, 1.576, 14.144], [7.939, 0.448, 15.051], [8.957, 8.932, 12.864], [6.569, 8.867, 18.249], [9.422, 7.044, 16.098], [10.037, 0.767, 16.792], [7.054, 0.532, 12.714], [10.393, 0.087, 14.22], [7.944, 8.504, 19.507], [6.898, 1.934, 14.185]]}, "run_times": ["melt and quench of 2 cells with the learned potential PET-MAD, 64 runs (164 atoms): 2,658 to 6,344 s each on 4 vCPUs (AMD EPYC, Intel Xeon).", "r²SCAN relaxation, 128 runs (164 atoms): 89 to 1,094 s each on 16 vCPUs (AMD EPYC, Intel Xeon).", "HSE06 single point, 4 runs (164 atoms): 358 to 728 s each on 16 vCPUs (AMD EPYC, Intel Xeon)."]}